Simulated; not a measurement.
{"fragment": "CoF2", "formula": "CoF2", "face": "CoSi(100)", "about": "Part of a network of reactions for the thermal atomic layer deposition of CoSi on itself. The slab was cut from the crystal at rev-vdW-DF2's lattice (a = 4.419 Å), and is 7.5 Å thick, with its lowest 50% of atoms held and Co and Si outermost. In rev-vdW-DF2 it had the lowest surface energy, by only 1 to 3%, of 29 endings of 6 low-index faces that aren't polar, each in its smallest cell, at chemical potentials midway between those of the film's equilibria with its two neighbouring solids. In rev-vdW-DF2's tests of this slab with Cl, CO and an adatom, a finer k-mesh than the energies' moved an energy of adsorption by up to 0.008 eV (0.5%), a wider cell (where the site was the same) by 0.005 eV (0.3%), and more held layers by 0.01 eV (0.7%), where the percentages are of those energies' mean size. The clean slab has no moment in rev-vdW-DF2, but r²SCAN+rVV10 has a magnetic state that is 20 meV an atom lower, which isn't used.", "method": "Plane-wave PAW DFT. rev-vdW-DF2 made the structures and vibrations, from starts that learned potentials proposed, and r²SCAN+rVV10, optB88-vdW and RPBE are single points on those structures. optB88-vdW is close kin to rev-vdW-DF2, so their agreement shows little, and RPBE has no dispersion, so it binds large fragments too weakly. A star marks what is adsorbed. Each fragment is alone in its cell on a clean face, where a film that grows is crowded and rough. Energies are electronic, with no zero-point energy unless they say so. The slab is Co48Si48, with its lowest 48 atoms held, in a cell of 1.17 nm² by 22.5 Å, with a dipole correction. Its k-mesh is 2×2 shifted for structures and 3×3 for energies, which are extrapolated from a Gaussian smearing of 0.2 eV. Each energy had a search for lower electronic states. rev-vdW-DF2's also tested for a magnet, and the other methods have spin only where it found one. Free molecules and solids were relaxed in rev-vdW-DF2 too, in cells and meshes of their own, and each method has one cutoff for them and the slab. Atoms count as bonded within 1.22 times the sum of their covalent radii plus 0.1 Å, and hollows of different stacking aren't told apart. Wavenumbers are with the slab held still, so by the reduced mass the stretch of a bond to one of its atoms is too low, by up to about half where that atom is much the lighter.", "search": "The learned potential PET-MAD relaxed 112 starts, which were made by docking it at random sites. It then tried 64 changes to the lowest. Another learned potential relaxed 144 more starts. DFT relaxed 5 of the proposed structures.", "known_errors": ["Against 9 binding energies of H, O and small molecules on Ru, Rh and Ir, derived from measurements, the mean absolute error was 0.33 eV (29% of the mean size) in rev-vdW-DF2, 0.49 (43%) in r²SCAN+rVV10, 0.33 (29%) in optB88-vdW and 0.29 (25%) in RPBE. In rev-vdW-DF2, all of them were too strong. RPBE's error is mostly that of NH₃ and two alkanes, which it binds too weakly or not at all. In rev-vdW-DF2, 7 differences between them of over 0.2 eV (0.61 on average) were 25% off, and 100% had the right sign. So rev-vdW-DF2 missed our pass mark (0.2 eV and 25%, with differences under 50% off and 85% right in sign). Trends between faces are barely tested. No measured case had a halogen, a precursor or a large ligand, or was on Mo or a compound.", "In all 26 whole reactions that were checked against tabulated enthalpies (of metal halides, carbonyls and RuO₄), all four methods put the way from the gaseous precursor to the film too far uphill, by a mean 1.6 to 1.9 eV a molecule (47% to 57% of the mean size). Their spread doesn't show this error, and how it's shared among the steps is unknown.", "A random 75 early fragments were searched again, about three times as hard and from another seed. In rev-vdW-DF2 that found a state over 0.1 eV lower (3% of a mean formation energy) in 6 of them, by at most 0.8 eV. The larger ones among them had had about 50 to 65 starts on PET-MAD, where later ones have 112."], "first_starts_that_became_something_else_on_PET-MAD": {"CoF* + F*": 36}, "adsorption_energy_eV": {"reaction": "CoF2(g) → CoF2*", "unpaired_electrons_in_the_gas": 3, "rev-vdW-DF2": -3.1, "r²SCAN+rVV10": -2.62, "optB88-vdW": -3.06, "RPBE": -2.14, "range": "0.96 eV, 35% of their mean size (0.48 eV without RPBE)", "signs": "agree"}, "formation_energy_eV": {"reaction": "Co(solid) + 2 HF(g) → CoF2* + H2(g)", "rev-vdW-DF2": -0.63, "optB88-vdW": -0.82, "RPBE": -0.25, "range": "0.57 eV, 101% of their mean size (0.19 eV without RPBE)", "signs": "agree"}, "desorption": {"about": "Whole, by detailed balance with an ideal gas, assuming that every collision sticks with no barrier, on 15 sites a nm². It may react sooner. The adsorbate's atoms vibrate harmonically on a rigid slab, with imaginary modes and those under 50 cm⁻¹ raised to that, which understates the entropy of what is loosely bound.", "°C": [200, 300, 400], "rev-vdW-DF2_zero_point_change_on_adsorbing_eV": 0.03, "free_energy_of_adsorption_at_10_Pa_eV": {"rev-vdW-DF2": [-1.78, -1.51, -1.25], "r²SCAN+rVV10": [-1.3, -1.03, -0.77], "optB88-vdW": [-1.74, -1.48, -1.21], "RPBE": [-0.82, -0.55, -0.29]}, "log10_rate_constant_per_s": {"rev-vdW-DF2": [-15.1, -9.4, -5.5], "r²SCAN+rVV10": [-9.9, -5.2, -1.9], "optB88-vdW": [-14.7, -9.1, -5.2], "RPBE": [-4.8, -1.0, 1.7], "range": [10.3, 8.4, 7.2], "range_without_RPBE": [5.2, 4.2, 3.6]}}, "in_rev-vdW-DF2": {"bonded": "Co to 3 Co and 2 Si; F to 1 Co (×2)", "bonds_to_the_slab_Å": {"Co1–Si(s)": [2.2, 2.25], "Co1–Co(s)": [2.43, 2.67, 2.76], "F2–Co(s)": [2.0], "F3–Co(s)": [1.98]}, "own_bonds_Å": {"Co1–F2": 1.91, "Co1–F3": 1.92}, "bader_charge_e": -1.0, "bader_charges_e": {"Co1": 0.33, "F2": -0.65, "F3": -0.67}, "work_function_eV": {"clean": 4.79, "with_it": 5.3}, "d_band_centre_of_the_bonded_atoms_when_clean_eV": -1.15, "moment_of_the_cell_μB": 1.51, "largest_move_of_a_slab_atom_Å": 0.23, "wavenumbers_cm-1": "112 121 130 168 206 238 291 412 441", "poses_and_their_eV_above_it_on_the_structures_mesh": [["Co to 3 Co and 2 Si; F to 1 Co (×2)", 0.0], ["Co to 2 Co and 1 Si; F to 1 Co; F to 1 Si", 0.05], ["Co to 3 Co and 2 Si; F to 1 Co (×2)", 0.11]], "structure_Å": "Co1 0.00 0.00 1.15; F2 1.57 0.68 2.00; F3 -0.85 -1.55 1.90; Co(s) -1.74 0.23 -0.86; Si(s) 0.42 -0.79 -0.85; Si(s) -0.22 1.94 0.04; Co(s) 2.04 0.72 0.05; Co(s) -1.12 -2.28 0.08"}, "doubts": ["Some of these results are doubtful; see the notes after them."], "notes_on_the_results": {"doubts": ["It has a moment, but r²SCAN+rVV10 would make the whole slab a magnet. So that method ran without spin, and its energy includes rev-vdW-DF2's change with spin, of -0.09 eV.", "The solid metal has r²SCAN+rVV10's own change with spin, which is larger than rev-vdW-DF2's. So no energy against it is given in that method where the surface takes rev-vdW-DF2's.", "In DFT 2 of its 5 starts didn't stay whole, and the lowest of those became CoF* + F*, so this minimum may be a high and short-lived one, whose energy is no guide to how strongly the face binds it."]}, "run_times": ["a search for a fragment's poses with the learned potential PET-MAD (99 atoms): 461 s on 16 vCPUs (AMD EPYC).", "relaxations with a learned potential, and not DFT (99 atoms): 17 s on one shared H100.", "rev-vdW-DF2 relaxation of a slab, 6 runs (96 to 99 atoms): 26 to 537 s each on 16 vCPUs (AMD EPYC, Intel Xeon).", "rev-vdW-DF2 single point on a slab, with a search for lower electronic states, 5 runs (96 to 99 atoms): 20 to 917 s each on 16 vCPUs (AMD EPYC, Intel Xeon).", "r²SCAN+rVV10 single point on a slab, with a search for lower electronic states, 2 runs (96 to 99 atoms): 140 to 164 s each on 16 vCPUs (AMD EPYC).", "optB88-vdW single point on a slab, with a search for lower electronic states, 2 runs (96 to 99 atoms): 38 to 915 s each on 16 vCPUs (AMD EPYC).", "RPBE single point on a slab, with a search for lower electronic states, 2 runs (96 to 99 atoms): 33 to 809 s each on 16 vCPUs (AMD EPYC).", "rev-vdW-DF2 force constants of an adsorbate by finite differences in the DFT code (99 atoms): 412 s on 16 vCPUs (AMD EPYC)."]}